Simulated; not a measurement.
{"title": "A matched pair for the selective deposition of Mo: MoO₂Cl₂, with OctPO₃H₂ as the inhibitor, on Mo(110) and on SiO₂", "precursor": "MoO₂Cl₂ [dichlorodioxomolybdenum]", "inhibitor": "OctPO₃H₂ [octylphosphonic acid]", "co-reactant": "H₂ [hydrogen]", "series": ["Selective deposition: MoO₂Cl₂ [dichlorodioxomolybdenum], after each inhibitor, on two surfaces. The first is bare Mo(110), and the second is amorphous SiO₂ with 4.1 OH per nm²"], "method": "Plane-wave PAW DFT, on periodic slabs. Learned potentials quenched any glass and proposed the poses and paths, and r²SCAN+rVV10 refined the lowest, so it gives the structures, bond lengths and charges. The other functionals' energies are single points on those structures, with hybrids only where the slab has a gap. A lower pose or path may exist, and only a few sorts of first reaction were searched. On a layer those were up to three sorts at what is left of the surface, and one attack on the inhibitor.", "known_errors": "Such calculations failed our test of whether they predict a measured selectivity. A kinetic rule, which we fixed beforehand, turned their energies into a call of growth on one surface, on the other, or with no selectivity. It was right for 22 of 50 published cases (44%), where always saying “no selectivity” is right for 25. Of the 25 selective cases it got 6 and had 3 backwards, and it called 9 of the other 25 selective. Where all the functionals agreed it was right for 19 of 38. On 24 further cases it got 11, as does that same guess. This tests the slabs, the energies and that rule together, and says nothing of any one energy's accuracy. The simpler comparisons of rates that are given here weren't tested themselves, and neither they nor the methods' agreement should be read as a forecast of whether or where a film grows. Each surface is one small, ideal patch, which is taken to stay as it is. A rate is that of the most reactive site that was found, however scarce, so a face with few such sites can seem as reactive as one with many. Steps, grain boundaries, dirt, later reactions, the precursor's decomposition in the gas and the growth of nuclei are left out, so a ratio of first steps' rates isn't a film's selectivity. This method's transition states missed our check against measurements: r²SCAN+rVV10 put 18 of 19, mostly of small molecules on silicon and metals, lower against the gas than experiments do, and was off by 0.38 eV on average (76% of their mean size, or 3.7 decades in a rate at 250 °C), and rev-vdW-DF2 by 0.30 eV (59%). A second check judged r²SCAN+rVV10's mean errors by pass marks that we fixed beforehand. Its measurements are mostly of small molecules, and its desorptions mostly of weakly bound ones, near 200 K. The 55 free-energy barriers to desorption from metals were 22% off, mostly too high, which passes, but is no better than guessing one value for all (rev-vdW-DF2 was 30% off, mostly too low, and misses). Without Au and Ag r²SCAN+rVV10's error is 32%, which would miss. The 31 on bare oxides and graphite were 18% off, which passes (rev-vdW-DF2 was 29% off, and misses). The 20 prefactors of desorption were 1.5 decades off, mostly too high, which only just passes, but is no better than guessing one value for all. The 16 free-energy barriers to a first reaction on metals were 26% off, mostly too low, which misses (rev-vdW-DF2 was 26% off, mostly too low, and misses). The 14 free-energy barriers to a layer's decomposition on metals were 51% off, mostly too high, which misses, and is no better than guessing one value for all (rev-vdW-DF2 was 50% off, and misses). The worst was four times too high, in a perfect layer that left its fragments no free site, and 3 more layers gave no value. The 10 chances that a precursor reacts at a collision were 4.2 decades off, too high in 8, which misses, and is no better than guessing one value for all (rev-vdW-DF2 was 4.0 decades off, too high in 8, and misses). About half of those references are our estimates from the dose that saturates a face, whereas the calculation is for its best site. The 12 chances that H₂ or CH₄ reacts at a collision with a metal were 1.6 decades off, too high in 12, which passes (rev-vdW-DF2 was 1.0 decades off, too high in 10, and passes). The 43 full layers' densities were 27% off, which misses. On metals the outcome was right for 42 of 43 molecules that react on heating, and 18 of 27 that leave whole, which misses. Another 5 of its slowest cases hadn't ended. No rate was checked for a precursor of Mo, Ru or Hf, on a native oxide, or for any precursor on a layer. The SiO₂ slab isn't in its lowest form. The values here count from the slab as it was prepared, unless they say otherwise.", "definitions": "Energies are electronic ones, in eV, with no zero-point term. A binding energy, a top and a reaction energy count from the surface and the molecule apart, and are negative where they lie lower. A reaction's top is its highest saddle, or what stands in for one, and its products may lie higher still. Its barrier is that top above the whole molecule's bound state, as it's given. No barrier was searched between that state and the gas or a path's start, so the desorption barrier is taken as the binding's size. A reaction's values are those of the site where its path was followed, and its product may lie lower at another. A table of the fastest reaction's rates takes each method's own fastest at each temperature. But on a layer each reaction's way in from the gas was followed too, and gives the top where it's the harder step. A layer's loss counts from the intact layer, with any co-reactant apart. It's that of one of the better-held molecules, so a weaker one may go sooner, and the last ones later. A method that has no value for it is given r²SCAN+rVV10's in the fates. Those and the uptakes are a freshly dosed layer's, before any co-reactant. A star marks what is bound to the surface, and ·H a molecule or ligand that has taken up a hydrogen.", "rates": {"about": "Rates are by transition-state theory, from each named method's energies on r²SCAN+rVV10's structures, with a value for each temperature. The spread is the range of the methods' logarithms. rev-vdW-DF2 and optB88-vdW are close kin, so their agreement shows little. Gases are ideal, with their translation, rigid rotation, symmetry number and spin. Calculated vibrations are r²SCAN+rVV10's harmonic ones, of the whole molecule and of the surface's light atoms that it engages. A small imaginary one counts as real, and any under 50 cm⁻¹ is raised to that. Estimated vibrations come from a rule of ours, which turns a gas's rigid motions into soft vibrations and is fitted to calculated ones, so their prefactors are only typical ones. On 919 calculated states, most of them outside that fit, it misses the free energy's thermal part by 12% on average (about 13-fold in a rate at 280 °C), and by far more with bulky ligands, so it's shifted to match a like calculated state where there is one. Every site is taken to cover 0.2 nm², to match the calculated one, to ignore its neighbours and to trap each molecule that strikes it while it's empty. Desorption follows from that by detailed balance. “At once” marks a constant over kT/h, about 10¹³ s⁻¹, where this theory fails and no spread is given. A reaction's rate is how fast an unreacted site is converted for good, if that were its only reaction. A product can fall back until its by-product leaves, or until a further step uses it up, which is assumed to take a second. Only the time that a site spends unreacted is counted, so a rate can exceed that step's. A reaction with no barrier, whose product lies below the bound molecule, is taken straight from the gas, with no wait as that molecule, so its rate is an upper limit. A layer's group that leaves as a molecule counts as lost only once it's in the gas. An H atom that splits off an arriving molecule on a metal is assumed not to return. The rate includes the wait for a molecule, so it can't exceed the collisions, and methods that all reach that limit may still differ on the barrier. Tunnelling, other conformers and a weakly bound molecule's free gliding are left out, so the spread isn't the whole error. These are single steps on an ideal face, and not rates of growth.", "celsius": [250, 400, 550], "pressures_Pa": {"precursor": 10, "inhibitor": 100, "co-reactant": 100}}, "surfaces": {"Mo(110)": {"is": "bare Mo(110)", "work_function_eV": {"r²SCAN+rVV10": 4.74}}, "SiO₂": {"is": "amorphous SiO₂ with 4.1 OH per nm²", "note": "This is one patch of 1.5 nm² of one glass, whose sites differ from each other and from other patches'. It has strained small rings, and hollows about 5 Å deep.", "slab's_band_edges_from_the_vacuum_eV": {"r²SCAN+rVV10": {"highest_filled": -8.15, "lowest_empty": -1.93}, "HSE06-D3(BJ)": {"highest_filled": -9.09, "lowest_empty": -1.75}}}}, "precursor_on_the_clean_surfaces": {"Mo(110)": {"cell": "1.12 nm², 64 atoms before the gas, 3×3 k-points and 540 eV", "doubts": ["Some of these results are doubtful; see the notes after them."], "whole_molecule": {"held_by": "4 bonds between its Mo and the face's Mo, 4 bonds between its O and the face's Mo and 5 bonds between its Cl and the face's Mo", "shortest_distances_Å": {"its Mo to the face's Mo": 2.39, "its O to the face's Mo": 1.91, "its Cl to the face's Mo": 2.51}, "its_most_stretched_bond": "Mo–Cl, by 27%", "bader_charge_of_the_bound_molecule_e": -2.42, "binding_energy_eV": {"r²SCAN+rVV10": -5.06, "rev-vdW-DF2": -4.54, "optB88-vdW": -4.52, "spread": "0.54 eV (11%)"}, "vibrations": "calculated", "desorption": {"log10_prefactor_per_second_at_400_C": 17.6, "log10_rate_constant_per_second": {"r²SCAN+rVV10": [-30.1, -19.5, -12.7], "rev-vdW-DF2": [-25.1, -15.5, -9.5], "optB88-vdW": [-24.9, -15.4, -9.4], "spread": [5.2, 4.1, 3.3]}}}, "fastest_reaction_by_r²SCAN+rVV10_at_400_C": {"equation": "MoO₂Cl₂ → MoO₂Cl* + Cl*", "doubts": ["Some of these results are doubtful; see the notes after them."], "sort": "scission of its Mo–Cl bond", "bader_charge_of_the_gas's_atoms_at_its_end_e": -2.71, "reaction_energy_eV": {"r²SCAN+rVV10": -5.98, "rev-vdW-DF2": -5.35, "optB88-vdW": -5.3, "spread": "0.68 eV (11%)"}, "vibrations": "calculated", "notes_on_the_results": {"doubts": ["No barrier was found on the path to its product, so its rate is an upper limit.", "Its reaction energy is that of a lower form of the product, to which no way was calculated."]}}, "other_reactions": [{"equation": "MoO₂Cl₂ → MoOCl* + O* + Cl*, in which further bonds part too", "doubts": ["Some of these results are doubtful; see the notes after them."], "r²SCAN+rVV10": {"reaction_energy_eV": -6.15}, "notes_on_the_results": {"doubts": ["Another proposed path, which might be lower, came to nothing in DFT.", "One of its bonds parts where no saddle was located, so its saddle is that of another stage.", "Bonds other than its own changed too, and the energies include that."]}}], "notes_on_the_results": {"doubts": ["The bound molecule has a bond far longer than in the gas (Mo–Cl, by 27%), so it's only loosely called whole.", "The single point of the bound molecule has a force of 0.18 eV/Å, where the run that made its structure had 0.02. That run had no spin, and the single point has moments."]}}, "SiO₂": "It isn't given here."}, "inhibitor_on_the_clean_surfaces": {"Mo(110)": {"cell": "1.54 nm², 88 atoms before the gas, 3×3 k-points and 540 eV", "doubts": ["Some of these results are doubtful; see the notes after them."], "whole_molecule": {"held_by": "3 bonds between its O and the face's Mo", "shortest_distances_Å": {"its O to the face's Mo": 2.22}, "its_most_stretched_bond": "P–O, by 5%", "bader_charge_of_the_bound_molecule_e": -0.27, "binding_energy_eV": {"r²SCAN+rVV10": -2.49, "rev-vdW-DF2": -2.13, "optB88-vdW": -2.28, "spread": "0.36 eV (14%)"}, "vibrations": "calculated", "desorption": {"log10_prefactor_per_second_at_400_C": 20.3, "log10_rate_constant_per_second": {"r²SCAN+rVV10": [-3.8, 1.6, 5.0], "rev-vdW-DF2": [-0.3, 4.3, 7.2], "optB88-vdW": [-1.8, 6.3]}}}, "fastest_reaction_by_r²SCAN+rVV10_at_400_C": {"equation": "OctPO₃H₂ → C₈H₁₈O₃P* + H*, by O–H scission", "doubts": ["Some of these results are doubtful; see the notes after them."], "sort": "scission of its O–H bond", "lengths_at_its_top_Å": {"O–H, parting": 1.22}, "bader_charge_of_the_gas's_atoms_at_its_end_e": -1.33, "reaction_energy_eV": {"r²SCAN+rVV10": -4.24, "rev-vdW-DF2": -3.74, "optB88-vdW": -3.92, "spread": "0.50 eV (12%)"}, "vibrations": "calculated", "log10_prefactor_per_second_at_400_C": 13.0, "notes_on_the_results": {"doubts": ["On its path the molecule comes near its periodic image, so the values include that contact.", "Its reaction energy is that of a lower form of the product, to which no way was calculated."]}}, "other_reactions": [{"equation": "OctPO₃H₂ → C₈H₁₈O₃P* + H*, by C–H scission", "r²SCAN+rVV10": {"reaction_energy_eV": -3.12}}], "notes_on_the_results": {"doubts": ["The bound molecule comes within 2.9 Å of its periodic image, so its energy includes that contact."]}}, "SiO₂": {"cell": "2.90 nm², 202 atoms before the gas, 1×1 k-points and 540 eV", "whole_molecule": {"held_by": "2 hydrogen bonds between its O and the face's H and 2 hydrogen bonds between its H and the face's O", "shortest_distances_Å": {"its O to the face's H": 1.68, "its H to the face's O": 1.87}, "bader_charge_of_the_bound_molecule_e": 0.05, "binding_energy_eV": {"r²SCAN+rVV10": -1.79, "rev-vdW-DF2": -1.69, "optB88-vdW": -2.03, "HSE06-D3(BJ)": -1.92, "ωB97M-V": -1.79, "spread": "0.34 eV (19%)"}, "vibrations": "calculated", "desorption": {"log10_prefactor_per_second_at_400_C": 21.1, "log10_rate_constant_per_second": {"r²SCAN+rVV10": [4.8, 8.4, 10.7], "rev-vdW-DF2": [5.8, 9.2, 11.4], "optB88-vdW": [2.5, 6.7, 9.3], "HSE06-D3(BJ)": [3.6, 7.5, 10.0], "ωB97M-V": [4.9, 8.5, 10.8], "spread": [3.3, 2.5, 2.1]}}}, "fastest_reaction_by_r²SCAN+rVV10_at_400_C": {"equation": "OH* + OctPO₃H₂ → C₈H₁₈O₃P* + H₂O", "sort": "condensation of its O–H with the face's O–H group", "lengths_at_its_top_Å": {"O–H, parting": 1.23, "Si–O, parting": 1.77, "H–O, forming": 1.17, "Si–O, forming": 1.81}, "reaction_energy_with_the_by_product_in_the_gas_eV": {"r²SCAN+rVV10": -1.22, "rev-vdW-DF2": -1.11, "optB88-vdW": -1.35, "HSE06-D3(BJ)": -1.31, "ωB97M-V": -1.23, "spread": "0.24 eV (20%)"}, "desorption_barrier_of_the_by_product_eV": {"r²SCAN+rVV10": 0.29, "rev-vdW-DF2": 0.12, "optB88-vdW": 0.2, "HSE06-D3(BJ)": 0.09, "ωB97M-V": 0.27, "spread": "0.20 eV (69%)"}, "vibrations": "calculated and estimated", "log10_prefactor_per_second_at_400_C": 11.8}, "other_reactions": [{"equation": "OctPO₃H₂ → C₈H₁₈O₃P* + H*, by O–H scission, opening one of the face's Si–O bonds", "r²SCAN+rVV10": {"reaction_energy_eV": -1.97}, "notes_on_the_results": {"doubts": ["At 400 °C its product mostly falls back.", "A path with a saddle 0.17 eV lower was passed over, for its poorer product or its other stages."]}}]}}, "inhibitor_layers": {"Mo(110)": {"form": "a layer of PC₈H₁₈O₃ from OctPO₃H₂, held by O–Mo bonds (OctPO₃H₂ → PC₈H₁₈O₃* + ½ H₂)", "molecules_in_the_cell": 9, "molecules_per_nm2": 5.9, "height_Å": 13.7, "bonds_to_the_face": {"O–Mo": {"for_each_molecule": 2.8, "mean_Å": 2.26}}, "share_of_the_face_hidden_from_above": 1.0, "widest_opening_from_above_Å": 0.0, "widest_opening_with_one_missing_Å": 0.3, "energy_of_adding_the_first_eV": {"r²SCAN+rVV10": -3.55, "optB88-vdW": -3.41}, "loss_by_heat": {"equation": "C₈H₁₈O₃P* → C₈H₁₈O₂P* + O*", "doubts": ["An acid's layer on a metal may also decompose by C–H scission, which wasn't searched, and so may go far sooner than this.", "Some of these results are doubtful; see the notes after them."], "reaction_energy_eV": {"r²SCAN+rVV10": 0.45, "rev-vdW-DF2": 0.35, "optB88-vdW": 0.42, "spread": "0.10 eV (22%)"}, "vibrations": "calculated and estimated", "log10_rate_of_crossing_its_top_per_molecule_per_second": {"r²SCAN+rVV10": [-1.5, 1.8, 4.0], "rev-vdW-DF2": [-0.7, 2.5, 4.5], "optB88-vdW": [-1.7, 1.7, 3.9], "spread": [1.0, 0.8, 0.6]}, "notes_on_the_results": {"doubts": ["By r²SCAN+rVV10 at 400 °C its product mostly falls back, so its rate of crossing is an upper limit on its decomposing by this path.", "In C₈H₁₈O₃P* → C₈H₁₈O₂P* + O* nothing was followed to the gas. Its products lie where the path ended, which may be far above their lowest places. So the molecule may decompose nearly as fast as it crosses that top."]}}, "loss_by_H₂": {"equation": "C₈H₁₈O₃P* + H₂ → OctPO₃H₂ + H*", "doubts": ["Some of these results are doubtful; see the notes after them."], "reaction_energy_with_the_by_product_in_the_gas_eV": {"r²SCAN+rVV10": 1.68, "rev-vdW-DF2": 1.16, "optB88-vdW": 1.8, "spread": "0.64 eV (38%)"}, "the_same_with_the_product_settled_to_a_lower_form_which_the_rates_do_not_use_eV": {"r²SCAN+rVV10": 1.52, "rev-vdW-DF2": 1.0, "optB88-vdW": 1.65, "spread": "0.65 eV (43%)"}, "vibrations": "calculated", "log10_rate_per_molecule_per_second": {"r²SCAN+rVV10": [-7.5, -5.0, -3.3], "rev-vdW-DF2": [-8.2, -5.5, -3.7], "optB88-vdW": [-9.1, -6.2, -4.3], "spread": [1.6, 1.2, 1.0]}, "notes_on_the_results": {"doubts": ["This is of H₂'s binding. No bound state of the whole molecule was found.", "The layer is crowded, in that its weakest molecule gains 1.6 eV less than a lone one in r²SCAN+rVV10. Any one molecule's loss can relieve that, so a fast loss may only thin the layer."]}}}, "SiO₂": {"form": "a layer of PC₈H₁₈O₃ from OctPO₃H₂, held by O–Si bonds, in place of some of the face's OH (OctPO₃H₂ + OH* → PC₈H₁₈O₃* + H₂O)", "molecules_in_the_cell": 6, "molecules_per_nm2": 4.1, "height_Å": 9.7, "bonds_to_the_face": {"O–Si": {"for_each_molecule": 1.2, "mean_Å": 1.67}}, "share_of_the_face_hidden_from_above": 1.0, "widest_opening_from_above_Å": 0.2, "widest_opening_with_one_missing_Å": 0.7, "energy_of_adding_the_first_eV": {"r²SCAN+rVV10": -1.18, "rev-vdW-DF2": -1.12, "optB88-vdW": -1.49, "HSE06-D3(BJ)": -1.34, "ωB97M-V": -1.28, "spread": "0.37 eV (31%)"}, "loss_by_H₂": {"equation": "C₈H₁₈O₃P* + H₂ → OctPO₃H₂ + H* (one of its paths)", "doubts": ["Some of these results are doubtful; see the notes after them."], "reaction_energy_with_the_by_product_in_the_gas_eV": {"r²SCAN+rVV10": 2.44, "rev-vdW-DF2": 1.98, "optB88-vdW": 2.52, "HSE06-D3(BJ)": 2.2, "ωB97M-V": 2.55, "spread": "0.57 eV (23%)"}, "vibrations": "calculated and estimated", "log10_rate_per_molecule_per_second": {"r²SCAN+rVV10": [-11.0, -6.8, -4.7], "rev-vdW-DF2": [-7.8, -5.1, -3.4], "optB88-vdW": [-11.7, -6.3, -3.9], "HSE06-D3(BJ)": [-9.0, -5.8, -4.0], "ωB97M-V": [-12.2, -8.0, -5.8], "spread": [4.4, 2.9, 2.4]}, "notes_on_the_results": {"doubts": ["The layer is crowded, in that its weakest molecule gains 0.4 eV less than a lone one in r²SCAN+rVV10. Any one molecule's loss can relieve that, so a fast loss may only thin the layer."]}}}}, "precursor_on_a_full_layer": {"Mo(110)": {"note": "These take the layer as given, though r²SCAN+rVV10 doesn't show it to stay at 400 or 550 °C.", "cell": "1.54 nm², with 358 atoms in the slab and its layer, 2×2 k-points and a cutoff of 540 eV", "whole_molecule": {"held_by": "no bond or hydrogen bond, going by distances", "shortest_distances_Å": {"its Mo to an inhibitor's H": 3.05}, "height_of_its_Mo_above_the_undisturbed_layer's_highest_heavy_atom_Å": 3.0, "bader_charge_of_the_bound_molecule_e": -0.29, "binding_energy_eV": {"r²SCAN+rVV10": -0.6, "rev-vdW-DF2": -0.52, "optB88-vdW": -0.65, "spread": "0.13 eV (22%)"}, "vibrations": "estimated", "desorption": {"log10_prefactor_per_second_at_400_C": 16.4, "log10_rate_constant_per_second": {"r²SCAN+rVV10": [12.0, 13.0, "at once"], "rev-vdW-DF2": [12.8, "at once", "at once"], "optB88-vdW": [11.5, 12.6, "at once"], "spread": [1.3, null, null]}}}}, "SiO₂": {"not_searched": ["The layer leaves no site for exchange of its Cl with the face's O–H."], "whole_molecule": {"held_by": "no bond or hydrogen bond, going by distances", "shortest_distances_Å": {"its Mo to an inhibitor's H": 3.14}, "height_of_its_Mo_above_the_undisturbed_layer's_highest_heavy_atom_Å": 0.0, "bader_charge_of_the_bound_molecule_e": -0.01, "binding_energy_eV": {"r²SCAN+rVV10": -0.52, "rev-vdW-DF2": -0.44, "optB88-vdW": -0.63, "HSE06-D3(BJ)": -0.58, "ωB97M-V": -0.56, "spread": "0.19 eV (37%)"}, "vibrations": "estimated", "desorption": {"log10_rate_constant_per_second": {"r²SCAN+rVV10": [12.7, "at once", "at once"], "rev-vdW-DF2": ["at once", "at once", "at once"], "optB88-vdW": [11.7, 12.8, "at once"], "HSE06-D3(BJ)": [12.2, "at once", "at once"], "ωB97M-V": [12.4, "at once", "at once"]}}}}}, "precursor_on_a_layer_with_one_molecule_missing": {"SiO₂": {"not_searched": ["The products of an attack at the inhibitor's own O–H didn't keep their bonds as DFT relaxed them."], "whole_molecule": {"held_by": "no bond or hydrogen bond, going by distances", "shortest_distances_Å": {"its Mo to an inhibitor's H": 3.07}, "height_of_its_Mo_above_the_undisturbed_layer's_highest_heavy_atom_Å": 0.3, "bader_charge_of_the_bound_molecule_e": -0.01, "binding_energy_eV": {"r²SCAN+rVV10": -0.42, "rev-vdW-DF2": -0.33, "optB88-vdW": -0.52, "HSE06-D3(BJ)": -0.47, "ωB97M-V": -0.44, "spread": "0.19 eV (45%)"}, "vibrations": "estimated", "desorption": {"log10_rate_constant_per_second": {"r²SCAN+rVV10": ["at once", "at once", "at once"], "rev-vdW-DF2": ["at once", "at once", "at once"], "optB88-vdW": [12.7, "at once", "at once"], "HSE06-D3(BJ)": ["at once", "at once", "at once"], "ωB97M-V": ["at once", "at once", "at once"]}}}, "notes_on_the_results": {"doubts": ["The search met a form of the layer that lies 0.35 eV below the one that it was given, and its energies count from that."]}}}, "comparison": {"about": "These are calculated steps on ideal slabs, and no forecast of whether or where a film grows, even where the methods agree. A rule that we built on such steps called 22 of 50 published cases of selective deposition rightly (44%), where always saying “no selectivity” gets 25. What follows comes from the same states as the rates above. The precursor's uptake is how often an empty site gains it for at least a second. Where the bound molecule stays that long, every collision is assumed to count, less any that a calculated saddle before that state turns back. Otherwise it's the collisions times the chance of its likeliest reaction that leaves its central atom there. It has a range where a product can fall back or carry that atom off, or where the whole molecule, if it ignored its neighbours, would fill most sites but leaves within a second, as the further step that uses that state up takes a second or no time. Where r²SCAN+rVV10 has a by-product leave within that second, its calculated exit is the further step, and gives no range. By our own criterion the inhibitor stays where a lone molecule takes the layer's form within 100 s at 100 Pa, and then can't return to the gas within a second. A form that loses an H to a metal, or an acidic one to a bare metallic nitride's N or a metal's adsorbed O (whose hop to the metal is assumed), stays instead unless it's over 0.2 eV uphill in free energy, with that H adsorbed or gone as H₂ at 0.1 Pa, and always where we lack the H's energy. The layer is then taken to be complete, unless heat removes one of its molecules, or takes one over the top of a scission on a metal (other than a β hydrogen's), within a second, which may only thin it, and the precursor then has no rate. Nor has it where a form that wouldn't last crosses such a top, or loses one of two fragments other than H, sooner than it returns to the gas. Otherwise, where no form stays the surface is taken to be clean, though a few molecules may still break there, and where only another form does, whose layer wasn't calculated, the precursor has no rate. A layer is full by our own cut-off on what a further molecule gains, and a missing molecule's site is as it was before the inhibitor came. Further bonds, cross-links and reactions of a molecule's leftover ligands are left out, and only a few sorts of loss were searched. A form that has given off a by-product is assumed not to return, though on a hydroxylated oxide it might, by taking a neighbouring OH's proton.", "the_inhibitor's_fate": {"Mo(110)": {"note": "These leave out a possible way of decomposing, which wasn't searched.", "r²SCAN+rVV10": ["stays", "thins or decomposes", "thins or decomposes"], "rev-vdW-DF2": ["stays", "thins or decomposes", "thins or decomposes"], "optB88-vdW": ["stays", "thins or decomposes", "thins or decomposes"]}, "SiO₂": {"note": "These leave out its decomposition, which has no calculated rate.", "r²SCAN+rVV10": ["stays", "stays", "stays"], "rev-vdW-DF2": ["stays", "stays", "stays but may not fill its layer"], "optB88-vdW": ["stays", "stays", "stays"], "HSE06-D3(BJ)": ["stays", "stays", "stays"], "ωB97M-V": ["stays", "stays", "stays"]}}, "at_400_C": {"the inhibitor": "By r²SCAN+rVV10, on Mo(110) the inhibitor thins or decomposes, and on SiO₂ it stays. On Mo(110) heat breaks up a better-held molecule of the layer in very roughly 10^-2 s (C₈H₁₈O₃P* → C₈H₁₈O₂P* + O*, +0.5 eV), though its fragments may rejoin. What that leaves can differ from the calculated gap. On SiO₂ no rate is given for the layer's loss by heat."}}, "run_times": {"about": "Measured hours of all the calculations that this pair draws on, most of which other records share. A card is a GPU.", "programs": ["dft", "dft", "PET-MAD-S 1.6.0", "dft-python", "simple-dftd3 1.7"], "r²SCAN+rVV10": {"core_hours": 3706.46}, "rev-vdW-DF2": {"core_hours": 325.34}, "optB88-vdW": {"core_hours": 327.41}, "HSE06-D3(BJ)": {"core_hours": 152.8, "card_hours": 0.01}, "ωB97M-V": {"core_hours": 440.7, "card_hours": 0.03}, "searches, and other runs": {"core_hours": 1932.33, "card_hours": 0.34}}}